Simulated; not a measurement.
{"formula": "SrYGa", "space_group": "Cmcm", "property": "magnetic moments under pressure", "method": {"name": "r²SCAN, from cells of slightly less and more volume with the shape and atoms relaxed, at 0 K", "program": "dft", "known_error": "In our tests of r²SCAN on three strongly magnetic metals, the net moment's fall with pressure was within 12% of the measured one in two of them, but three times too small in YFe₂, and in 29 crystals whose d ln m/d ln V was 1 or more, another meta-GGA found no magnetic order in half, and typically differed by a factor of two in the rest."}, "caution": "The crystal's structure or ground state is in some doubt; see the notes after the results.", "structure": {"cell": {"a": 4.312, "b": 23.229, "c": 4.101}, "sites": [["Sr", "4c", 0, 0.1808, 0.25], ["Y", "4c", 0, 0.4376, 0.25], ["Ga", "4c", 0, 0.0357, 0.25]], "relaxed_in": "r²SCAN", "starting_structure": "a calculated one from the Alexandria database"}, "values": {"log_moment_slope_with_log_volume": 1.51, "hydrostatic_bulk_modulus_GPa": 25.8}, "ground_state": {"method": "r²SCAN", "program": "dft", "energy_above_hull_meV_per_atom": 83, "magnetic_order": "antiferromagnetic"}, "notes_on_the_results": {"notes": ["With 2% less and more volume (steps of 0.02 in ln V), and the shape and atoms relaxed, in the same magnetic order, the pressure changes by +0.53 and −0.50 GPa, which is a bulk modulus of 25.8 GPa. Each 1% of volume changes a by 0.17%, b by 0.63% and c by 0.21%.", "The integral of the spin density's size, which is 0.34 μB per atom, changes by −3.47% when squeezed and by +2.59% when stretched, so d ln m/d ln V is 1.51.", "The remaining notes are on the crystal's structure and ground state.", "Only some starts reach its moments, and DFT often gives such a metal moments that the real one lacks, so this one's may not be real."]}, "run_times": {"this_property": ["r²SCAN relaxation in a fixed cell, 6 runs (12 atoms, 252 k-points, spin-polarised): from 36 s (2 steps) to 2.7 min (4 steps) on 16 vCPUs, summing to 7.6 min."]}}